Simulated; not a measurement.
{"formula": "LiV2O4", "space_group": "Fd-3m", "property": "relaxed structure and formation energy", "method": {"name": "r²SCAN", "program": "dft", "known_error": "On oxides and halides in our tests, it missed measured formation enthalpies by 0.07 eV per atom and volumes by 1% on average. Its competing phases and elements may have used any of our builds. Put on one zero, their energies agreed within 0.13 meV per atom in nine of ten, but about one magnetic run in fifty ended in another state."}, "notes": ["A learned potential took the relaxation's first steps, and DFT finished it. No distortion of lower symmetry was looked for, except any that an order of spins or orbitals brings, so the crystal may be unstable against one.", "The hull is built from a list of measured and predicted phases of these elements, in the same method. Most of those were relaxed by a learned potential and then loosely by DFT, which in a few left the potential's cell as it was.", "In our tests the cohesive energies of 22 transition metals missed by 0.4 eV per atom on average, and a compound carries its elements' errors in proportion.", "The formation energy is relative to bcc Li, bcc V and O₂ molecules.", "Without a U, r²SCAN can turn an insulating oxide or halide with moments into a metal.", "r²SCAN can give a metal moments that are too large, or that the real one lacks, and can choose the wrong order."], "caution": "Some of these results are doubtful; see the notes after them.", "structure": {"origin_choice": 2, "cell": {"a": 8.211}, "sites": [["Li", "8a", 0.125, 0.125, 0.125], ["V", "16d", 0.5, 0.5, 0.5], ["O", "32e", 0.2604, 0.2604, 0.2604]], "relaxed_in": "r²SCAN", "before_relaxation": {"source": "a measured one from the Crystallography Open Database", "space_group": "Fd-3m", "origin_choice": 2, "cell": {"a": 8.244}, "sites": [["Li", "8a", 0.125, 0.125, 0.125], ["V", "16d", 0.5, 0.5, 0.5], ["O", "32e", 0.2615, 0.2615, 0.2615]]}}, "values": {"formation_energy_eV_per_atom": -2.614, "energy_above_hull_meV_per_atom": 12, "cohesive_energy_eV_per_atom": 5.8, "band_gap_eV": 0.0, "states_at_fermi_level_per_eV_per_atom": 0.15, "unenhanced_sommerfeld_coefficient_mJ_per_K2_per_mol_of_atoms": 0.34, "density_g_per_cm3": 4.15, "volume_Å3_per_atom": 9.88, "magnetic_order": "ferromagnetic", "kind_of_order_is_decided_in_this_method": true, "net_moment_μB_per_formula_unit": 3.0, "dimensions_of_bonding": 3, "is_polar": false, "nearest_neighbours_Å": {"Li–O": 1.93, "V–O": 1.97}, "neighbours": {"Li": "4 O at 1.93 Å [LiO₄ tetrahedron]", "V": "6 O at 1.97 Å [VO₆ octahedron, angles 85 to 95°]", "O": "1 Li at 1.93 Å and 3 V at 1.97 Å"}, "shortest_distances_of_other_pairs_Å": {"V–V": 2.9, "Li–V": 3.4, "Li–Li": 3.56}, "lowest_mixture_of_other_formulas": [{"formula": "V3O5", "space_group": "C2/c", "share_of_atoms": 0.571, "formation_energy_eV_per_atom": -2.672}, {"formula": "Li3VO4", "space_group": "Pmn2_1", "share_of_atoms": 0.286, "formation_energy_eV_per_atom": -2.554, "structure_is_from": "the Materials Project"}, {"formula": "LiVO2", "space_group": "P6_3/mmc", "share_of_atoms": 0.143, "formation_energy_eV_per_atom": -2.583, "structure_is_by_analogy": true}], "energy_above_that_mixture_meV_per_atom": 12}, "measured": ["Measured at 295 K: a = 8.244 Å (Matsushita et al., Acta Crystallographica E, 2005; COD 1101077). The relaxed volume is 1.2% smaller. In the measured cell, the relaxed fractional coordinates put every atom within 0.02 Å of its measured place.", "Measurements find no magnetic order, down to 0.03 K, by nuclear magnetic resonance, on a polycrystal (Kaps et al., arXiv:cond-mat/0004493, 2000).", "The measured linear thermal expansion is 12.4 × 10⁻⁶/K, at 297 K, by capacitance dilatometry, on a polycrystal (Johnston et al., arXiv:cond-mat/9811411, 1998).", "The measured Sommerfeld coefficient is 426.7 mJ/K² per mole of formula units, extrapolated to 0 K, by heat-pulse calorimetry, on a polycrystal (Johnston et al., arXiv:cond-mat/9811411, 1998).", "Measured: Sommerfeld coefficient 57 mJ/(K²·mol of atoms) (spinel, low-temperature limit, approximate, specific heat).", "Measured: Sommerfeld coefficient 60 mJ/(K²·mol of atoms) (spinel).", "Measured: Sommerfeld coefficient 57 mJ/(K²·mol of atoms) (spinel, approximate, low temperature).", "Measured: volume 10.00 Å³/atom (295 K, diffraction)."], "notes_on_the_results": {"notes": ["The states at the Fermi level are averaged over about 0.1 eV. Its bands overlap so little that this average may be what gives it most of them, so they and the Sommerfeld coefficient are only rough.", "Through its 4 O, Li shares corners with 12 V. Through its 6 O, V shares edges with 6 V, and corners with 6 Li.", "No other structure of this formula was found to lie lower.", "The relaxed crystal is itself among the listed phases, one from the Materials Project, and the Materials Project or the COD lists a sample in its space group.", "The gap depends on the magnetic order: on the k-points of the final runs in r²SCAN, an order with opposed spins at +7.7 meV per V has a gap of about 0.4 eV, where the given order has none.", "The V ions lie on a symmetry axis and, by a rough count from the net moment, may have their d level partly filled, and no run started from a Jahn–Teller distortion that alternates from ion to ion. So r²SCAN could have missed a gap that needs such a distortion, or an order of the orbitals or charges.", "It has no gap, as the valence and conduction bands overlap, by at least 0.07 eV."]}, "run_times": {"relaxation_and_ground_state": ["r²SCAN single point, 9 runs: from 7 s (14 atoms, 4×4×4 k-mesh, spin-polarised) to 31 s (28 atoms, 64 k-points, spin-polarised, light settings) on 4 vCPUs (Intel Xeon), summing to 2.1 min.", "r²SCAN single point, 2 runs (28 atoms, 256 k-points, spin-polarised): 19 to 29 s each on 16 vCPUs (Intel Xeon).", "r²SCAN relaxation (14 atoms, 7×7×7 k-mesh, spin-polarised, 6 steps): 13 s on 4 vCPUs (AMD EPYC 9R45).", "r²SCAN relaxation, 2 runs (28 atoms, spin-polarised): 51 s (64 k-points, 9 steps) and 52 s (150 k-points, 6 steps) on 16 vCPUs (Intel Xeon).", "r²SCAN single point with band energies, 4 runs (14 atoms, 9×9×9 k-mesh, spin-polarised): from 11 s (bands at 30 k-points) to 25 s (bands at 26 k-points) on 4 vCPUs (Intel Xeon), summing to 74 s.", "r²SCAN single point with band energies (14 atoms, 9×9×9 k-mesh, bands at 200 k-points, spin-polarised): 3 s on one H100 GPU.", "Together these used 54 vCPU-minutes and 3 s of an H100."]}}